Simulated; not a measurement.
{"formula": "Sn3O4", "space_group": "P4_2/mbc", "property": "point defect", "of": {"defect": "S on O's site", "site": ["O", "8h", 0.1002, 0.6246, 0]}, "method": {"name": "HSE06 supercell at one k-point, with the atoms held where r²SCAN left them after a search in PBEsol, and corrected for its size", "program": "VASP 6.6.1, with our DFT code for the band gap and the permittivities, and pydefect 0.10.1 for the correction"}, "notes": ["VASP then ran HSE06 on three of the defect's structures and on the perfect cell, with the atoms held. Those are the states that were stable in r²SCAN or might become so, and the hybrid hasn't tested any other charge. The valence-band top is the perfect cell's highest level, moved by r²SCAN's step from its k-point to the true top, and the gap of 2.4 eV is HSE06's by our DFT code. These values leave out spin–orbit coupling, which hardly changes the ground state's gap.", "An electron that might trap itself beside it wasn't sought.", "The remaining notes are on the crystal's structure and ground state.", "The gap in r²SCAN is typically 20 to 30% too narrow, by our tests."], "caution": "Some of these results are doubtful; see the notes after them.", "structure": {"cell": {"a": 8.678, "c": 6.222}, "sites": [["Sn", "4d", 0, 0.5, 0.25], ["Sn", "8h", 0.1482, 0.1657, 0], ["O", "8g", 0.3314, 0.8314, 0.25], ["O", "8h", 0.1002, 0.6246, 0]], "relaxed_in": "r²SCAN", "starting_structure": "a guess, made by putting other elements into another crystal's structure, and relaxing or resizing it with learned potentials"}, "values": {"stable_charges": null, "transition_levels": null}, "ground_state": {"method": "r²SCAN", "program": "our DFT code", "energy_above_hull_meV_per_atom": 38, "magnetic_order": "none"}, "notes_on_the_results": {"notes": ["Charges from +2 to −2 were calculated, in a supercell of 56 atoms whose images lie 10.7 Å apart. There, at one mean-value k-point, away from Γ, VASP relaxed 16 defect structures with PBEsol, and then, with r²SCAN, the best at each charge that the defect held. A relaxation stops, often at its first step in the second functional, once it is predicted to gain under 4 meV more in the first or 8 meV in the second, and that gain is counted. One that runs out of steps may have up to 50 meV left. The size correction (after Kumagai and Oba) uses a static permittivity of 11.0 to 14.0 by axis. Of two sites it is on the one that is lowest at a charge of 0, by 0.01 eV in PBEsol. Its other charges were started only there, and on another site its levels may differ.", "Its levels in HSE06 aren't settled, since the study in r²SCAN, with self-interaction taken out, traps a hole on it, and the hybrid binds it less than that study does, and by under 0.6 eV if at all, on a structure from that study.", "Counting from the valence-band top, the study from r²SCAN's energies, in the same gap, has (+1/0) at 0.34 eV. That study's energy at a charge of +1 isn't plain r²SCAN's, whose self-interaction tends to spread a carrier. The trapped hole's energy is taken from its orbital, as calculated in the same structure without that carrier. Not all of that study's levels are settled.", "These further numbers aren't settled. By HSE06's own states, at +1, 0 and −2, (+1/0) lies 0.16 eV above the valence-band top. The energy of so spread a hole depends on the cell. At its one k-point, the perfect crystal's highest filled level lies 0.06 eV below the valence-band top, and the hole gains up to 0.14 eV by exchange with itself."], "on_the_method": {"known_error": "This sort of defect wasn't checked systematically, but donors' levels deeper than 0.1 eV were 0.3 eV from measured ones on average, and anion vacancies' 0.5 eV."}}, "run_times": {"this_property": ["Our DFT code, r²SCAN single point (28 atoms, 24 k-points): 18 s on 4 vCPUs (AMD EPYC).", "Our DFT code, HSE06 single point with band energies (28 atoms, 36 k-points, bands at 1 k-point): 2.6 min on 16 vCPUs (AMD EPYC).", "Our DFT code, r²SCAN single point with band energies (28 atoms, 54 k-points, bands at 4 k-points): 30 s on 4 vCPUs (AMD EPYC).", "Our DFT code, r²SCAN DFPT Γ-point phonons, permittivity and Born charges with their ground state (28 atoms, 45 k-points, further k-points of its own for the field's response): 2.0 min on 16 vCPUs (AMD EPYC).", "pydefect, finite-size charge corrections, 22 runs: 2 to 3 s each on 4 vCPUs, summing to 52 s.", "Its runs, timed or not, include those on the perfect crystal, and the semilocal search for the defect's structures."]}}